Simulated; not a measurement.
{"formula": "RbIn(SeO3)2", "space_group": "Pnma", "property": "spin–orbit splittings at the band edges", "method": {"name": "r²SCAN with spin–orbit coupling", "program": "dft", "known_error": "In our tests on 11 semiconductors with no atom heavier than tellurium, r²SCAN's split-off energies were typically 5% under the measured ones (in Carrier and Wei, arXiv:cond-mat/0403409), while its gaps are usually too narrow, and its spin splittings have had only one test against measurement (Sakano et al., arXiv:1205.3005)."}, "notes": ["The bands, and so the gap, were made self-consistent with spin–orbit coupling, with no atom moved.", "The crystal has an inversion, which with time reversal keeps every level twofold, so no band's spins are split.", "The remaining notes are on the crystal's structure and ground state.", "The gap in r²SCAN is typically 20 to 30% too narrow, by our tests."], "structure": {"cell": {"a": 15.894, "b": 5.589, "c": 7.713}, "sites": [["Rb", "4c", 0.1102, 0.25, 0.079], ["In", "4c", 0.3713, 0.25, 0.1851], ["Se", "4c", 0.022, 0.25, 0.6191], ["Se", "4c", 0.2286, 0.25, 0.4985], ["O", "4c", 0.3334, 0.25, 0.4529], ["O", "4c", 0.4165, 0.25, 0.9181], ["O", "8d", 0.033, 0.0143, 0.7574], ["O", "8d", 0.2243, 0.0148, 0.6385]], "relaxed_in": "r²SCAN", "starting_structure": "a measured one from the Crystallography Open Database"}, "values": {"r²SCAN_gap_without_the_coupling_eV": 3.89, "r²SCAN_gap_with_the_coupling_eV": 3.89, "valence_top_at": "Γ", "conduction_bottom_at": "Γ", "valence_spin_splitting_meV": 0, "valence_spin_splitting_coefficient_α_eV_Å": 0, "conduction_spin_splitting_meV": 0, "conduction_spin_splitting_coefficient_α_eV_Å": 0}, "ground_state": {"method": "r²SCAN", "program": "dft", "energy_above_hull_meV_per_atom": 0, "magnetic_order": "none"}, "notes_on_the_results": {"notes": ["Without the coupling, neither edge is a threefold level that lies clear of the other bands, so no split-off energy is given."]}, "run_times": {"this_property": ["r²SCAN+SOC single point with band energies (40 atoms, 12 k-points, with a search for the band edges over many further k-points): 60 s on 16 vCPUs (Intel Xeon)."]}}